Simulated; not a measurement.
{"formula": "ZrP2O6F2", "space_group": "P-3m1", "property": "Seebeck coefficient against doping and temperature", "of": {"carriers": "electrons"}, "method": {"name": "Boltzmann equation at a constant relaxation time, on HSE06's bands with spin–orbit coupling, as our own script fitted them to its levels and r²SCAN's", "program": "The DFT code and BoltzTraP2 26.3.1", "known_error": "In our only tests with gaps over 1 eV in r²SCAN, on three oxides and TiCoSb, whose gaps reach 2.2 eV, it fell short of all 14 measured coefficients, typically by a third."}, "notes": ["BoltzTraP2 interpolated the bands from 102 k-points that symmetry leaves distinct, and misses further points near the edges by about 1 meV.", "Each mass is that of one parabolic band with as many electrons and the same conductivity or Seebeck coefficient.", "While one sign of carrier conducts, the coefficient depends on how the relaxation time changes with energy, and not on its length. The second set of values has scattering in proportion to the density of states, which in doped crystals missed measurements by more, nearly always falling short, and sometimes had the wrong sign.", "The highest power factor is sought among the dopings of 10¹⁷ to 10²¹ per cm³ that give the coefficient the carriers' own sign, and leave the Fermi level within 0.5 eV of the gap.", "Doping only moves the Fermi level in the static crystal's bands, which is crude at 10²¹ per cm³. Phonon drag and polarons are left out, and whether the crystal can be so doped or so heated isn't calculated.", "The remaining notes are on the crystal's structure and ground state.", "The gap in r²SCAN+rVV10 is typically 20 to 30% too narrow, by our tests."], "caution": "Some of these results are doubtful; see the notes after them.", "values": {"net_doping_per_cm3": [1e+18, 1e+19, 1e+20, 1e+21], "seebeck_coefficient_microvolt_per_K": {"300 K": [-564, -367, -182, -37], "600 K": [-646, -448, -253, -79], "900 K": [-697, -499, -302, -127]}, "seebeck_coefficient_with_scattering_by_density_of_states_microvolt_per_K": {"300 K": [-502, -307, -135, -22], "600 K": [-601, -404, -213, -43], "900 K": [-649, -450, -255, -69]}, "seebeck_coefficient_by_axis_microvolt_per_K": {"a": {"300 K": [-565, -369, -184, -37], "600 K": [-648, -450, -255, -80], "900 K": [-698, -500, -303, -127]}, "c": {"300 K": [-517, -320, -128, -4], "600 K": [-584, -386, -190, -36], "900 K": [-634, -436, -241, -84]}}, "conductivity_over_relaxation_time_1e18_per_ohm_m_s": {"300 K": [0.024, 0.24, 2.4, 19], "600 K": [0.022, 0.22, 2.1, 17], "900 K": [0.019, 0.19, 1.9, 15]}, "conductivity_over_relaxation_time_by_axis_1e18_per_ohm_m_s": {"a": {"300 K": [0.035, 0.35, 3.4, 29], "600 K": [0.032, 0.32, 3.2, 26], "900 K": [0.028, 0.28, 2.7, 23]}, "c": {"300 K": [0.0028, 0.027, 0.22, 0.56], "600 K": [0.0016, 0.016, 0.14, 0.54], "900 K": [0.001, 0.01, 0.094, 0.49]}}, "fermi_level_above_the_conduction_band_bottom_eV": {"300 K": [-0.1, -0.04, 0.03, 0.2], "600 K": [-0.26, -0.14, -0.02, 0.18], "900 K": [-0.45, -0.27, -0.08, 0.15]}, "conductivity_mass_in_electron_masses": {"300 K": [1.2, 1.2, 1.2, 1.5], "600 K": [1.3, 1.3, 1.3, 1.6], "900 K": [1.5, 1.5, 1.5, 1.8]}, "seebeck_mass_in_electron_masses": {"300 K": [1.7, 1.7, 1.8, 1.2], "600 K": [1.6, 1.6, 1.6, 1.4], "900 K": [1.6, 1.6, 1.6, 1.6]}, "highest_power_factor_over_relaxation_time_1e10_W_per_m_K2_s": {"300 K": 8.2, "600 K": 17, "900 K": 26}, "doping_at_that_power_factor_per_cm3": {"300 K": 2e+20, "600 K": 3e+20, "900 K": 6e+20}, "seebeck_coefficient_at_that_power_factor_microvolt_per_K": {"300 K": -144, "600 K": -166, "900 K": -164}, "gap_of_these_bands_eV": 6.0}, "structure": {"cell": {"a": 5.464, "c": 5.695}, "sites": [["Zr", "1a", 0, 0, 0], ["P", "2d", "1/3", "2/3", 0.2771], ["O", "6i", 0.1796, 0.8204, 0.2067], ["F", "2d", "1/3", "2/3", 0.549]], "relaxed_in": "r²SCAN+rVV10", "starting_structure": "a calculated one from the Open Quantum Materials Database"}, "ground_state": {"method": "r²SCAN+rVV10", "program": "dft", "energy_above_hull_meV_per_atom": 0, "magnetic_order": "none"}, "notes_on_the_results": {"notes": ["The bands are r²SCAN's, corrected by a fit to HSE06's own levels at 44 k-points. Near the edges the fit misses a point that is left out of it by about 1 meV, on average.", "The bands have a gap of 6.00 eV, against a gap of 4.81 eV in r²SCAN with spin–orbit coupling.", "Within 0.3 eV of their bottom, the conduction bands have minima at Γ (one valley).", "The values without an axis are for grains of all orientations side by side. It can conduct under 5% as well along c as it does at best, so the coefficient there is of little use.", "The remaining notes are on the crystal's structure and ground state.", "The crystal's relaxation began in space group P-3 with 11 atoms in the primitive cell, and ended within 0.03 Å of the higher symmetry of space group P-3m1."]}, "run_times": {"this_property": ["r²SCAN single point, 2 runs (11 atoms): 8 s (72 k-points) and 17 s (324 k-points) on 4 vCPUs (AMD EPYC).", "r²SCAN single point with band energies, 2 runs (11 atoms, 72 k-points): 6 s (bands at 4 k-points) and 13 s (bands at 90 k-points) on 4 vCPUs (AMD EPYC).", "r²SCAN+SOC single point with band energies, 3 runs (11 atoms, 72 k-points): from 9 s (bands at 64 k-points) to 13 s (bands at 58 k-points) on 16 vCPUs, summing to 32 s.", "Gaussian-process model of a hybrid's correction to the bands, 3 runs: 1 s each on 4 vCPUs (Intel Xeon), summing to 3 s.", "HSE06+SOC single point with band energies, 2 runs (11 atoms, 4×4×4 k-mesh, light settings): 58 s (bands at 18 k-points) and 1.9 min (bands at 12 k-points) on 16 vCPUs.", "BoltzTraP2, band interpolation and Boltzmann transport (11 atoms, 9 bands, 102 irreducible k-points): 5 s on 4 vCPUs (Intel Xeon).", "BoltzTraP2, band interpolation and search for valleys (11 atoms, 9 bands, 102 irreducible k-points): 2 s on 4 vCPUs (Intel Xeon).", "Together these used 59 vCPU-minutes."]}}